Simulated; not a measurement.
{"formula": "BaAs2", "space_group": "Pc", "property": "point defect", "of": {"defect": "O on As's site", "site": ["As", "2a", 0.898, 0.3467, 0.7138]}, "method": {"name": "HSE06 supercell at one k-point, with the atoms held where r²SCAN+rVV10 left them after a search in PBEsol, and corrected for its size", "program": "VASP 6.6.1, with our DFT code for the band gap and the permittivities, and pydefect 0.10.1 for the correction", "known_error": "Twenty donors' levels were 0.13 eV from measured ones on average, but the eight deeper than 0.1 eV were 0.3 off and the worst 1.2."}, "notes": ["Only the nearest neighbours are listed, so longer bonds may be left out."], "caution": "The crystal's structure or ground state is in some doubt; see the notes after the results.", "structure": {"cell": {"a": 6.58, "b": 12.606, "c": 8.099, "beta": 127.96}, "sites": [["Ba", "2a", 0, 0.0771, 0], ["Ba", "2a", 0.2791, 0.2741, 0.5697], ["Ba", "2a", 0.5516, 0.4163, 0.2027], ["As", "2a", 0.1051, 0.4885, 0.2394], ["As", "2a", 0.4305, 0.0777, 0.9055], ["As", "2a", 0.5727, 0.1083, 0.4622], ["As", "2a", 0.7189, 0.155, 0.2526], ["As", "2a", 0.8529, 0.3439, 1.0026], ["As", "2a", 0.898, 0.3467, 0.7138]], "relaxed_in": "r²SCAN+rVV10", "starting_structure": "a measured one from the Crystallography Open Database"}, "values": {"host_band_gap_eV": 0.82, "stable_charges": [1, -1], "transition_levels": [{"charges": "+1/-1", "above_valence_band_eV": 0.25, "below_conduction_band_eV": 0.58}]}, "ground_state": {"method": "r²SCAN+rVV10", "program": "our DFT code", "energy_above_hull_meV_per_atom": 0, "magnetic_order": "none"}, "notes_on_the_results": {"notes": ["Charges from +1 to −1 were calculated, in a supercell of 54 atoms whose images lie 10.4 Å apart. There, at one mean-value k-point, away from Γ, VASP relaxed 13 defect structures with PBEsol, and then, with r²SCAN+rVV10, the best at each charge that the defect held. A relaxation stops, often at its first step in the second functional, once it is predicted to gain under 4 meV more in the first or 8 meV in the second, and that gain is counted. One that runs out of steps may have up to 50 meV left. The size correction (after Kumagai and Oba) uses a static permittivity of 16 to 22 by axis. Of three sites it is on the one that is lowest at a charge of +1, by 0.47 and 0.52 eV in PBEsol. Its other charges were started only there, and on another site its levels may differ. Of the six sites that As has, only three were calculated.", "VASP then ran HSE06 on two of the defect's structures and on the perfect cell, with the atoms held. Those are the states that were stable in r²SCAN or might become so, and the hybrid hasn't tested any other charge. The valence-band top is the perfect cell's highest level, moved by r²SCAN's step from its k-point to the true top, and the gap of 0.8 eV is HSE06's by our DFT code.", "As the Fermi level rises through the gap, the defect's charge goes from +1 to −1. (+1/−1) lies 0.25 eV above the valence-band top and 0.58 eV below the conduction-band bottom. It takes more than one electron at once (negative U), and there the charge 0 lies 0.21 eV higher by a hydrogen-like estimate.", "Counting from the valence-band top, the study from r²SCAN+rVV10's energies, in the same gap, has (+1/−1) at 0.23 eV.", "At a charge of +1, it has 1 As at 1.83 Å, where As had 2 As at 2.42 to 2.53 Å (of which 1 As is now 3.44 Å away), and lies 1.5 Å off the site, and 2 As atoms have moved 0.6 to 0.7 Å off their sites. At a charge of −1, it has 1 As at 1.83 Å, where As had 2 As at 2.42 to 2.53 Å (of which 1 As is now 3.38 Å away), and lies 1.6 Å off the site, and one As atom has moved 0.8 Å towards the defect's site.", "The remaining notes are on the crystal's structure and ground state.", "At its size, the gap in r²SCAN+rVV10 is typically 20 to 40% too narrow, by our tests, and can be under half the real one."]}, "run_times": {"this_property": ["Our DFT code, r²SCAN single point (18 atoms, 18 k-points): 29 s on 4 vCPUs (AMD EPYC).", "Our DFT code, r²SCAN single point (18 atoms, 80 k-points): 26 s on 16 vCPUs (AMD EPYC).", "Our DFT code, r²SCAN single point with band energies, 2 runs (18 atoms, 48 k-points): 47 s (bands at 21 k-points) and 56 s (bands at 108 k-points) on 16 vCPUs (AMD EPYC).", "Our DFT code, r²SCAN single point with band energies (18 atoms, 40 k-points, bands at 4 k-points): 43 s on 4 vCPUs (AMD EPYC).", "Our DFT code, HSE06 single point with band energies (18 atoms, 32 k-points, bands at 5 k-points): 5.3 min on 32 vCPUs (AMD EPYC).", "Our DFT code, r²SCAN DFPT Γ-point phonons, permittivity and Born charges with their ground state (18 atoms, 80 k-points, 196-point k-mesh for the density and further k-points of its own for the field's response): 11 min on 16 vCPUs (AMD EPYC).", "pydefect, finite-size charge corrections, 14 runs: 2 to 3 s each on 4 vCPUs (AMD EPYC), summing to 34 s.", "Its runs, timed or not, include those on the perfect crystal, and the semilocal search for the defect's structures."]}}